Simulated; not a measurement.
{"property": "adsorption energy", "adsorbate": "Zr(NMe2)4", "adsorbate_name": "tetrakis(dimethylamido)zirconium", "adsorbate_formula": "C8H24N4Zr", "surface": "bare CoSi₂(111), ending in a Si–Co–Si trilayer", "series": ["Adsorption of compounds of Zr on bare CoSi₂(111), ending in a Si–Co–Si trilayer, changing the ligands", "Adsorption of the compounds M(NMe2)4 on bare CoSi₂(111), ending in a Si–Co–Si trilayer, changing the central atom M", "Adsorption of Zr(NMe2)4 on bare silicides and aluminides, changing the compound"], "definition": "The energy of the slab with one adsorbate, less those of the relaxed clean slab and the free adsorbate, so that a negative one means binding. It has no zero-point, thermal or spin–orbit term.", "method": "Plane-wave PAW DFT, with a dipole correction and Gaussian smearing of 0.2 eV, extrapolated to none. r²SCAN+rVV10 relaxed the slabs at a cutoff of 570 eV with a shifted 3×3 mesh. rev-vdW-DF2 and vdW-DF2 each relaxed the lowest structure and its references again, with no search of its own (so a looser form may be lower in it) and with the slab scaled to its own lattice, at 510 eV (570 for vdW-DF2). The free adsorbate is in a box, at Γ with 0.01 eV of smearing, relaxed from a conformer that the learned potential OrbMol chose. The DFT code's cutoffs are the middle of a smooth edge, and its single points have its search for lower electronic states. The slab's runs have no spin.", "slab": "The slab was cut from the bulk crystal, with 3 Si–Co–Si trilayers. The lowest is held at the bulk's places. Its cell has 54 Si and 27 Co, and one adsorbate on one side, which is 0.91 per nm².", "search": "The learned potential PET-MAD with D3 and another learned potential proposed poses from 240 starts and 48 further moves. DFT took a few steps in 6 trials, and went on to relax 2. The search was for the whole molecule, and didn't look for its reactions, whose products may lie much lower. Starts were put in contact, so a barrier may lie between the gas and a structure here.", "known_errors": "This sort of face wasn't checked against measurements. On others r²SCAN+rVV10 mostly bound small adsorbates too strongly, with mean errors of 23% for atoms, radicals and CO on bare metals, 31% for other molecules there and 41% on bare conducting compounds. Against the RPA on its own structures, on Cu, Ru, Mo and TiN, r²SCAN+rVV10 bound molecules more strongly by 0.42 eV on average (44%, in 38 cases), and atoms and radicals by 0.45 eV (12%, in 17). rev-vdW-DF2 did so by 21% and 13%. In 70 random cases, two searches that were at least as thorough as this one differed by over 0.05 eV in five (by up to 1.2 eV, or about 50%), and in a sixth only one of them found a minimum with the molecule whole. So a lower structure is missed in a few per cent or more. In 25 cases, 1.3 to 2 times the area moved the energy by 0.02 eV on average (1%), and 0.19 at most. On ten metallic faces two more held layers moved CO's and O's energies by 0.06 eV on average (2%), and by 0.13 at most.", "adsorption_energy_eV": {"r²SCAN+rVV10": -4.2, "rev-vdW-DF2": -3.59, "vdW-DF2": -1.62}, "agreement": "The 3 functionals agree on the sign. They span 2.58 eV, or 61% of r²SCAN+rVV10's value.", "log10_of_the_desorption_rate_per_s": {"about": "Only an estimate, which takes the binding energy for the barrier. Its prefactor of 1e16 per second is assumed, and could be off by two or three powers of ten. Each 0.1 eV of error in the energy is about another, and r²SCAN+rVV10 mostly binds too strongly, so the true rate is probably higher, and may lie outside the range. A reaction may come first.", "150 °C": {"r²SCAN+rVV10": -34, "range_over_the_functionals": [-34, -3]}, "300 °C": {"r²SCAN+rVV10": -21, "range_over_the_functionals": [-21, 2]}}, "in_r²SCAN+rVV10": {"geometry": {"about": "A bond here is a distance within 0.4 Å of the sum of two covalent radii, or 0.3 Å with H.", "binding": "3 of its N are each bonded to 1 Si of the surface; its Zr is bonded to 3 Co of the surface.", "bonds_to_the_surface": {"adsorbate N (which had bonds to 2 C and 1 Zr) to surface Si": {"ang": [1.86, 1.86, 1.87], "bond_index_ICOBI": [0.63, 0.63, 0.62]}, "adsorbate Zr (which had bonds to 4 N) to surface Co": {"ang": [3.2, 3.26, 3.26], "bond_index_ICOBI": [0.2, 0.17, 0.17]}}, "height_of_its_lowest_Zr_over_the_outermost_Si_ang": 1.88, "its_most_changed_bonds_free_and_adsorbed_ang": {"Zr–N": [[2.058, 2.331], [2.058, 2.322], [2.059, 2.323], [2.058, 2.095]], "C–N": [[1.443, 1.476], [1.443, 1.475], [1.443, 1.473], [1.448, 1.476]], "C–H": [[1.097, 1.084], [1.101, 1.089], [1.1, 1.089], [1.101, 1.09]]}, "largest_move_in_the_slab_but_for_H_ang": {"Si": 0.15}, "shortest_distance_to_its_periodic_images_ang": 3.17}, "parts_of_the_energy_eV": {"straining_the_slab": 0.27, "straining_the_adsorbate": 2.92, "between_its_periodic_images_without_the_slab": -0.04, "joining_the_two_in_those_shapes": -7.35}, "rVV10's_term_within_the_whole_eV": -1.24, "bader_charges_e": {"net_on_the_adsorbate's_atoms": -0.73, "at_its_closest_bonds_before_and_after": {"adsorbate N (which had bonds to 2 C and 1 Zr)": [-1.26, -1.48], "surface Si": [0.41, 0.89], "adsorbate Zr (which had bonds to 4 N)": [2.36, 2.14], "surface Co": [-1.02, -1.05]}}, "dipole_of_the_free_adsorbate_debye": 0.03, "work_function_clean_and_covered_eV": [5.33, 3.31], "d_band_centre_of_the_clean_site_from_the_fermi_level_eV": {"Co": -1.27}, "structure": {"about": "In Å, from the slab's nearest atom, with z along the outward normal.", "cell_ang": [[11.259, 0.0, 0.0], [-5.629, 9.75, 0.0], [0.0, 0.0, 32.0]], "adsorbate": ["Zr 1.97 -1.09 1.77", "C 4.99 -0.84 2.53", "N 4.00 0.02 1.86", "C 4.15 1.38 2.43", "H 6.01 -0.47 2.34", "H 4.79 -0.86 3.60", "H 4.94 -1.86 2.13", "H 4.06 1.35 3.51", "H 3.40 2.05 2.01", "H 5.14 1.77 2.17", "C -1.06 -0.83 2.53", "N -0.07 0.03 1.86", "C -0.20 1.38 2.43", "H -1.03 -1.84 2.12", "H -0.85 -0.86 3.60", "H -2.07 -0.45 2.36", "H -0.12 1.35 3.51", "H -1.19 1.78 2.17", "H 0.55 2.05 2.02", "C 3.17 -4.05 2.44", "N 1.96 -3.42 1.86", "C 0.75 -4.03 2.44", "H 4.04 -3.81 1.82", "H 3.05 -5.13 2.44", "H 3.35 -3.70 3.45", "H -0.12 -3.78 1.83", "H 0.86 -5.12 2.43", "H 0.58 -3.70 3.46", "C 1.97 -2.10 4.96", "N 1.97 -1.15 3.87", "C 1.97 0.18 4.45", "H 1.97 -3.13 4.62", "H 2.85 -1.96 5.60", "H 1.09 -1.96 5.60", "H 1.97 0.96 3.70", "H 1.09 0.34 5.09", "H 2.86 0.34 5.09"], "nearest_atoms_of_the_slab": ["Si 0.00 0.00 0.00", "Si 3.94 0.00 0.00", "Si 1.97 -3.35 -0.01", "Si -1.80 -3.28 -0.14", "Si 5.73 -3.28 -0.13", "Si 1.97 3.22 -0.10", "Si -1.80 3.22 -0.22", "Si 5.73 3.22 -0.22", "Co 0.14 -2.16 -0.71", "Co 3.79 -2.16 -0.71", "Si 7.60 -0.01 -0.20", "Co 5.74 1.07 -0.85", "Co -1.80 1.07 -0.86", "Co 1.97 0.98 -0.67", "Si 1.97 -1.11 -1.54", "Si 3.85 -4.33 -1.51", "Co 1.97 -5.45 -0.85", "Si 0.09 -4.33 -1.51", "Co 5.72 -5.45 -0.74", "Co -1.79 -5.45 -0.74", "Si 3.81 2.12 -1.50", "Si 0.13 2.12 -1.50", "Si -1.76 -1.13 -1.51", "Si 5.70 -1.13 -1.51", "Co 7.60 -2.19 -0.75"]}}, "as_the_other_functionals_relaxed_it": {"rev-vdW-DF2": {"lattice_longer_by_percent": 0.8, "bond_from_its_N_to_Si_ang": 1.88}, "vdW-DF2": {"lattice_longer_by_percent": 3.1, "bond_from_its_N_to_Si_ang": 1.91}}, "orbital_levels_from_the_vacuum_eV": {"about": "An empty level within 1.2 eV of the vacuum is left out.", "r²SCAN+rVV10": {"free_adsorbate": {"highest_filled": -4.71}}}, "runs_below": "They are those on the slab with its adsorbate, and any that ran out of memory. The references' had like inputs, and are left out with their warnings. The first steps were stopped after six on purpose, which the DFT code can call a failure.", "run_times": ["run in the DFT code that needed more memory, 2 runs: 66 to 645 s each on 8 vCPUs (AMD EPYC).", "relaxations with a learned potential, and not DFT (118 atoms): 56 s on one shared H100.", "search for poses with the learned potential PET-MAD-S 1.6.0 and D3 (118 atoms): 1,978 s on 16 vCPUs (AMD EPYC).", "r²SCAN+rVV10 first steps from several poses in the DFT code, 2 runs (118 atoms): 1,397 to 1,463 s each on 8 vCPUs (AMD EPYC, Intel Xeon).", "r²SCAN+rVV10 relaxation, 2 runs (118 atoms): 432 to 511 s each on 8 vCPUs (AMD EPYC).", "r²SCAN+rVV10 single point (118 atoms): 306 s on 16 vCPUs (AMD EPYC).", "rev-vdW-DF2 relaxation (118 atoms): 1,089 s on 8 vCPUs (AMD EPYC).", "rev-vdW-DF2 single point (118 atoms): 99 s on 8 vCPUs (AMD EPYC).", "vdW-DF2 relaxation (118 atoms): 446 s on 8 vCPUs (AMD EPYC).", "vdW-DF2 single point (118 atoms): 130 s on 8 vCPUs (AMD EPYC)."]}